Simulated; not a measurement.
{"formula": "Tl3POS3", "space_group": "P6_3", "property": "relaxed structure and formation energy", "method": {"name": "r²SCAN+rVV10", "program": "our DFT code"}, "notes": ["A learned potential took the relaxation's first steps, and DFT finished it. No distortion of lower symmetry was looked for, except any that an order of spins or orbitals brings, so the crystal may be unstable against one.", "The values with spin–orbit coupling rest on a further run, with no atom moved. All the others leave it out. In our tests on six compounds, our DFT code and VASP differed by 0.01 eV per atom on average in the coupling's effect on the formation energy.", "The hull is built from a list of measured and predicted phases of these elements, in the same method. Most of those were relaxed by a learned potential and then loosely by DFT, which in a few left the potential's cell as it was.", "Without spin–orbit coupling, which lowers free atoms of Tl, Pb, Bi and Po, the cohesive energy is too high.", "Our list of phases has no other structure of this formula, so none was compared.", "The gap in r²SCAN+rVV10 is typically 20 to 30% too narrow, by our tests.", "With spin–orbit coupling a gap in r²SCAN+rVV10 is usually too narrow, so it needn't be nearer the real one than the gap without."], "structure": {"cell": {"a": 8.904, "c": 6.151}, "sites": [["Tl", "6c", 0.0808, 0.3461, 0], ["P", "2b", "1/3", "2/3", 0.3838], ["O", "2b", "1/3", "2/3", 0.134], ["S", "6c", 0.1109, 0.4553, 0.4956]], "relaxed_in": "r²SCAN+rVV10", "before_relaxation": {"source": "a calculated one, made by putting other elements into a structure from the Materials Project or the Crystallography Open Database and relaxing it with the learned potential PET-OMat", "space_group": "P6_3", "cell": {"a": 9.365, "c": 6.484}, "sites": [["Tl", "6c", 0.0759, 0.3717, 0], ["P", "2b", "1/3", "2/3", 0.3783], ["O", "2b", "1/3", "2/3", 0.1389], ["S", "6c", 0.1263, 0.4573, 0.4838]]}}, "values": {"formation_energy_eV_per_atom": -0.775, "energy_above_hull_meV_per_atom": 38, "cohesive_energy_eV_per_atom": 3.61, "band_gap_eV": 2.05, "gap_is_direct": false, "least_direct_gap_eV": 2.4, "density_g_per_cm3": 5.95, "volume_Å3_per_atom": 26.4, "magnetic_order": "none", "formation_energy_with_spin_orbit_eV_per_atom": -0.717, "band_gap_with_spin_orbit_eV": 1.94, "least_direct_gap_with_spin_orbit_eV": 2.23, "dimensions_of_bonding": 3, "is_polar": true, "nearest_neighbours_Å": {"P–O": 1.54, "P–S": 2.05, "Tl–O": 2.73}, "neighbours": {"Tl": "1 O at 2.73 Å and 5 S at 3.01 to 3.34 Å", "P": "1 O at 1.54 Å and 3 S at 2.05 Å", "O": "1 P at 1.54 Å and 3 Tl at 2.73 Å", "S": "1 P at 2.05 Å and 5 Tl at 3.01 to 3.34 Å"}, "shortest_distances_of_other_pairs_Å": {"Tl–P": 3.52}, "lowest_mixture_of_other_formulas": [{"formula": "Tl3PS4", "space_group": "Pnma", "share_of_atoms": 0.667, "formation_energy_eV_per_atom": -0.512, "structure_is_from": "the Materials Project"}, {"formula": "TlPO3", "space_group": "P-42_1c", "share_of_atoms": 0.208, "formation_energy_eV_per_atom": -2.013, "structure_is_from": "the Materials Project"}, {"formula": "Tl2S", "space_group": "P3", "share_of_atoms": 0.125, "formation_energy_eV_per_atom": -0.418, "structure_is_from": "the Materials Project"}], "energy_above_that_mixture_meV_per_atom": 38}, "notes_on_the_results": {"notes": ["Through its 1 O and 5 S, Tl shares edges with 8 Tl and 2 P, and corners with 6 Tl (Tl–S–Tl 94 to 176°) and 2 P. Through its 1 O and 3 S, P shares edges with 6 Tl, and corners with 6 Tl.", "The formation energy is relative to hcp Tl, black P (measured enthalpies usually start from red P or else from white P, which lies higher), O₂ molecules and orthorhombic S₈.", "No moments survive from a start with parallel spins.", "The band gap is indirect, from L to Γ. The least direct gap lies at a point near k = (0, 0, 0.36). Here k is in the reciprocal axes of the conventional cell."], "on_the_method": {"known_error": "On compounds with a large volume per atom in our tests, it missed measured formation enthalpies by 0.06 eV per atom and volumes by 1.7% on average. Its competing phases and elements may have used any of our builds. Put on one zero, their energies agreed within 0.13 meV per atom in nine of ten, but about one magnetic run in fifty ended in another state."}}, "run_times": {"relaxation_and_ground_state": ["The learned potential PET-MAD, first guess at the structure, which DFT may not use (16 atoms): 15 s on 4 vCPUs (AMD EPYC).", "Our DFT code, r²SCAN+rVV10 single point, 2 runs (16 atoms, 36 k-points): 22 s and 36 s (spin-polarised) on 4 vCPUs (Intel Xeon).", "Our DFT code, r²SCAN+rVV10 relaxation, 2 runs (16 atoms): 6 s (150 k-points, 2 steps) and 16 s (36 k-points, 8 steps) on 16 vCPUs.", "Our DFT code, r²SCAN+rVV10 single point with band energies, 3 runs (16 atoms, 36 k-points): from 10 s (bands at 21 k-points) to 15 s (bands at 57 k-points) on 16 vCPUs (Intel Xeon), summing to 40 s.", "Our DFT code, r²SCAN+rVV10+SOC single point with band energies, 2 runs (16 atoms, 36 k-points): 24 s (with a search for the band edges over many further k-points) and 35 s (bands at 10 k-points) on 16 vCPUs (Intel Xeon).", "Together these used 37 vCPU-minutes."]}}